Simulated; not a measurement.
{"material": "amorphous Ga₀.₈Ba₀.₂O₁.₄ on InAs", "family": "amorphous insulators on silicon, germanium and other cubic channels", "design": {"channel": "InAs", "host": "Ga", "guest": "Ba", "share": 0.2, "nitrogen": 0}, "what": "band alignment of amorphous Ga₀.₈Ba₀.₂O₁.₄ and InAs(001), as the mean of 10 stacks", "method": "A stack is periodic, with two abrupt interfaces on InAs(001), and has no native oxide, interlayer, hydrogen or fixed charge. Both of the channel's faces end in In. The insulator has just enough extra anions to take the electrons of the faces' cut bonds. The insulator was melted and quenched between the faces by the learned potential PET-MAD, with every mass set to 25 u, under restraints that keep the channel whole, its back bonds free of anions, the anions apart and the film unpolarised. Then r²SCAN relaxed it for up to about eight steps at one k-point, with the channel's inner planes held, and lined up the two sides by the potentials at their atoms. The insulator's edges are medians over 6 cells of the glass alone, which PET-MAD quenched and r²SCAN relaxed. They are from PBE0 with 1/ε∞ of exact exchange, in one snapshot of PET-MAD's zero-point and 300 K vibrations. The channel's edges are HSE06's at r²SCAN's lattice, with the valence edge raised as spin–orbit coupling raises r²SCAN's. The code is our DFT code, but for the channel's lattice and spin–orbit shift and the glass's ε∞, which are VASP's. The optical permittivity is from r²SCAN in VASP.", "check_against_measurements": {"summary": "This method failed its check, against internal photoemission from one group on 12 channels and photoemission from seven groups on silicon. Between channels, a change in the insulator's conduction edge over the channel's valence edge was 0.68 eV off (root mean square), where 0.5 was allowed and predicting no change gives 0.70. A change of insulator was 0.69 eV off for electrons, against 0.64, and 0.87 for holes, against 0.92. Without silica, both were about twice as far off as predicting no change. Against internal photoemission, the conduction edges of insulators other than silica lay 0.5 eV too low on silicon, on average, and 0.5 eV too high on germanium. Barriers for holes were 0.7 eV too high on average, and Al₂O₃'s and HfO₂'s on silicon 0.9 to 2.3 eV too high. Nine of the alloy channels weren't compared, SiGe among them. The channel's gap, which the barrier for electrons subtracts, is unchecked, as are the density, the permittivity and the bonds.", "properties": {}}, "caveats": ["The potential feels no long-range field, and it sets where the ions near the interface end up, and so the interface's dipole. Melting eight pairs again in r²SCAN moved their mean barriers by up to 0.7 eV, and the standard errors leave that out.", "A stack has a gap if r²SCAN gives it over 0.3 eV at its one k-point. The others are averaged in, and the mean is unsound if they are the majority.", "By our own rule, a cell is partly crystallised if its cations' strongest Bragg peak is over half a perfect crystal's. Glassy ones have 0.15 to 0.4 of it, and some lie between.", "The hybrid's gaps of these glasses can miss those of real films by about 2 eV either way. Silica's is 9.9 eV against a measured 8.9 (Afanas'ev and Stesmans, 2000)."], "percent_of_stacks_with_a_gap": 100.0, "channel_gap_ev": 0.236, "values": {"electron_barrier_ev": 1.84, "hole_barrier_ev": 3.207, "insulator_gap_ev": 5.283, "density_g_cm3": 4.841, "optical_permittivity": 3.174}, "standard_errors_of_sampling": {"electron_barrier_ev": 0.111, "hole_barrier_ev": 0.149, "insulator_gap_ev": 0.112, "density_g_cm3": 0.031, "optical_permittivity": 0.02}, "standard_deviation_between_stacks_ev": 0.345, "with_the_glass_edges_from": {"r2scan": {"electron_barrier_ev": 1.083, "hole_barrier_ev": 1.673}, "hse06": {"electron_barrier_ev": 1.411, "hole_barrier_ev": 2.443}, "dielectric_dependent_pbe0_at_rest": {"electron_barrier_ev": 1.949, "hole_barrier_ev": 3.259}}, "partly_crystallised_but_counted_with_the_rest": {"stacks": "0 of 10", "cells_of_the_glass": "0 of 6"}, "definitions": "The barrier for holes is the channel's valence edge less the insulator's, and that for electrons is the insulator's conduction edge less the channel's. By our own rule, the glass's valence edge passes over one filled level for every 20 anions, which in oxides usually puts it 0.2 to 0.7 eV under the highest, and with nitrogen can put it further. Its conduction edge passes over up to as many empty levels that are spread over fewer than ten atoms.", "run_times": ["r²SCAN and HSE06 on the channel's crystal in our DFT code (8 atoms): 52 s on 16 vCPUs (AMD EPYC).", "melt, quench and vibrations of the glass with PET-MAD, 6 runs (120 atoms): 3,152 to 3,788 s each on 4 vCPUs (AMD EPYC).", "r²SCAN relaxation of the glass in our DFT code, 6 runs (120 atoms): 149 to 359 s each on 16 vCPUs (AMD EPYC, Intel Xeon).", "levels of the glass in our DFT code, once with HSE06 and twice with dielectric-dependent PBE0, 6 runs (120 atoms): 638 to 906 s each on 16 vCPUs (AMD EPYC, Intel Xeon).", "melt and quench of the insulator on the channel with PET-MAD, 10 runs (268 atoms): 581 to 1,419 s each on 16 vCPUs (AMD EPYC, Intel Xeon).", "r²SCAN relaxation of the stack in our DFT code, 10 runs (268 atoms): 473 to 859 s each on 16 vCPUs (Intel Xeon)."]}